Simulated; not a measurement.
{"formula": "Li3Pt2P", "space_group": "I4_1/amd", "property": "electric field gradients and quadrupole couplings", "method": {"name": "r²SCAN", "program": "dft", "known_error": "In our tests on 74 crystals, 83 quadrupole couplings of various elements lay typically 10% from the measured ones, and within 25% four times in five, though small ones can be far off."}, "notes": ["The gradients are for atoms at rest. Vzz is the tensor's principal value of largest size. A coupling is the size of eQVzz/h, for the isotope's tabulated quadrupole moment Q (Stone, IAEA, INDC(NDS)-0833, 2021). A site's number counts its element's sites in the structure's order.", "Spin–orbit coupling is left out, which can move the gradients at and beside Pt. In our tests it moved some heavy elements' by next to nothing, and Bi's in Bi₂Se₃ by over half."], "caution": "Some of these results are doubtful; see the notes after them.", "structure": {"origin_choice": 2, "cell": {"a": 3.874, "c": 20.249}, "sites": [["Li", "4a", 0, 0.75, 0.125], ["Li", "8e", 0, 0.25, 0.0424], ["Pt", "8e", 0, 0.25, 0.2017], ["P", "4b", 0, 0.25, 0.375]], "relaxed_in": "r²SCAN", "starting_structure": "a guess, made by putting other elements into another crystal's structure, and relaxing or resizing it with learned potentials"}, "values": {"sites": {"Li1": {"Vzz_1e21_V_per_m2": -0.03}, "Li2": {"Vzz_1e21_V_per_m2": -0.11, "asymmetry": 0.68, "Vzz_axis": "at right angles to c", "isotope": "7Li", "quadrupole_coupling_size_MHz": 0.105, "highest_NQR_line_MHz": 0.056}, "Pt": {"Vzz_1e21_V_per_m2": null}, "P": {"Vzz_1e21_V_per_m2": 2.06, "asymmetry": 0.0}}}, "ground_state": {"method": "r²SCAN", "program": "dft", "energy_above_hull_meV_per_atom": 0, "magnetic_order": "none"}, "notes_on_the_results": {"notes": ["In 10²¹ V/m², Vzz comes out as +28.1 (asymmetry 0.18) at Pt. That isn't given as a value, since it's what is left of large parts that cancel, on which our codes have disagreed.", "At P, a coarser mesh of k-points may change the gradient by up to a quarter, or by 0.04 × 10²¹ V/m² where it is small.", "At Li1 the asymmetry comes out as 0.00, with Vzz along c, and 7Li's coupling and highest NQR line as 0.03 and 0.015 MHz. Only Vzz is given as a value, and it shows only that the gradient is near zero, since in a metal so small a one may be mostly the k-mesh's noise."]}, "run_times": {"this_property": ["r²SCAN single point with electric field gradients (12 atoms, 1,600 k-points): 4 s on 16 vCPUs (AMD EPYC).", "r²SCAN single point with electric field gradients (12 atoms, 675 k-points): 10 s on 4 vCPUs (Intel Xeon).", "Together these used 1.7 vCPU-minutes."]}}